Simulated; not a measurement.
{"formula": "MgTaPd4", "space_group": "C2/m", "property": "electric field gradients and quadrupole couplings", "method": {"name": "r²SCAN", "program": "our DFT code", "known_error": "In our tests on 74 crystals, 83 quadrupole couplings of various elements lay typically 10% from the measured ones, and within 25% four times in five, though small ones can be far off."}, "notes": ["The gradients are for atoms at rest. Vzz is the tensor's principal value of largest size. A coupling is the size of eQVzz/h, for the isotope's tabulated quadrupole moment Q (Stone, IAEA, INDC(NDS)-0833, 2021). A site's number counts its element's sites in the structure's order.", "Spin–orbit coupling is left out, which can move the gradients at and beside Ta. In our tests it moved some heavy elements' by next to nothing, and Bi's in Bi₂Se₃ by over half."], "caution": "Some of these results are doubtful; see the notes after them.", "values": {"sites": {"Mg": {"Vzz_1e21_V_per_m2": 0.89, "asymmetry": 0.87, "Vzz_axis": "along b (towards a neighbouring Mg)", "isotope": "25Mg", "quadrupole_coupling_size_MHz": 4.28, "highest_NQR_line_MHz": 1.16}, "Ta": {"Vzz_1e21_V_per_m2": -3.13, "asymmetry": 0.08, "isotope": "181Ta", "quadrupole_coupling_size_MHz": 240, "highest_NQR_line_MHz": 51.4}, "Pd1": {"Vzz_1e21_V_per_m2": 4.14, "asymmetry": 0.05, "isotope": "105Pd", "quadrupole_coupling_size_MHz": 66.1, "highest_NQR_line_MHz": 19.8}, "Pd2": {"Vzz_1e21_V_per_m2": 5.64, "asymmetry": 0.09, "isotope": "105Pd", "quadrupole_coupling_size_MHz": 89.9, "highest_NQR_line_MHz": 26.9}}}, "structure": {"cell": {"a": 9.381, "b": 2.871, "c": 7.567, "beta": 113.85}, "sites": [["Mg", "2a", 0, 0, 0], ["Ta", "2c", 0, 0, 0.5], ["Pd", "4i", 0.3336, 0, 0.6654], ["Pd", "4i", 0.3378, 0, 0.1695]], "relaxed_in": "r²SCAN", "starting_structure": "a calculated one from the Alexandria database"}, "ground_state": {"method": "r²SCAN", "program": "our DFT code", "energy_above_hull_meV_per_atom": 87, "magnetic_order": "none"}, "notes_on_the_results": {"notes": ["The gradient at Pd1 and Pd2 is what is left of large parts that cancel. In our repeats of gradients over 0.3 × 10²¹ V/m² that passed our other checks, our DFT code's and VASP's sizes differed by over a quarter at 3 of 36 sites of Pd and 12 of 55 of Pt.", "At Ta, Pd1 and Pd2, a coarser mesh of k-points may change the gradient by up to a quarter, or by 0.04 × 10²¹ V/m² where it is small.", "Where the asymmetry is near 1, Vzz's sign and axis say little."]}, "run_times": {"this_property": ["Our DFT code, r²SCAN single point with electric field gradients, 2 runs (6 atoms): 18 s (2,100 k-points) and 39 s (4,500 k-points) on 16 vCPUs (Intel Xeon)."]}}